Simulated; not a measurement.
{"formula": "ScF3", "space_group": "Pm-3m", "property": "lattice thermal conductivity", "of": {"temperature_K": 600}, "method": {"name": "the phonons' Boltzmann equation by relaxation times, with three-phonon and isotope scattering, and wave-like tunnelling between branches, on forces from r²SCAN", "program": "The DFT code and phono3py 4.13, with our own scripts for the force constants", "known_error": "In our tests near 300 K, some in PBEsol, crystals that were too anharmonic for this method or had imaginary modes came out at 0.3 to 4 times the measured value."}, "notes": ["Wavevectors q are in the reciprocal axes of the conventional cell.", "The remaining notes are on the crystal's structure and ground state.", "The gap of a halide in r²SCAN is typically 25 to 35% too narrow, by our tests."], "caution": "Some of these results are doubtful; see the notes after them.", "structure": {"cell": {"a": 4.03}, "sites": [["Sc", "1a", 0, 0, 0], ["F", "3d", 0.5, 0, 0]], "relaxed_in": "r²SCAN", "starting_structure": "a calculated one from the Materials Project"}, "values": {"conductivity_W_per_m_K": null}, "ground_state": {"method": "r²SCAN", "program": "dft", "energy_above_hull_meV_per_atom": 0, "magnetic_order": "none"}, "notes_on_the_results": {"notes": ["The conductivity isn't settled, since the fitted force constants give imaginary phonons, among them one of 30i cm⁻¹ at M (in the Brillouin zone of Pm-3m), with 100% of its kinetic energy on F, so the crystal may be unstable at 0 K in this method, though the error from the fit or the k-points can be as large in a soft mode.", "With the imaginary modes simply left out, phono3py gives 3.1 W/(m K) at 600 K, as a mean over directions. That is by relaxation times and tunnelling, and without four-phonon scattering. It may be far off, and counts as no value. In our test in DFT, five real crystals with modes of up to 110i cm⁻¹ came out at 0.3 to 1.9 times their measured conductivities.", "Its harmonic spectrum, by frozen waves, leaves it unsettled whether any mode is imaginary. The lowest came out at 16i cm⁻¹ at q = (1/2, 1/2, 1/3).", "The remaining notes are on the crystal's structure and ground state.", "The crystal's relaxation began in space group R32 with 4 atoms in the primitive cell, and ended within 0.03 Å of the higher symmetry of space group Pm-3m."]}, "run_times": {"this_property": ["Drawing of randomly displaced supercells: 1 s on 4 vCPUs (Intel Xeon).", "r²SCAN single point, 76 runs: from 5 s (16 atoms, 2×2×2 k-mesh) to 19 s (32 atoms, 12 k-points) on 4 vCPUs (AMD EPYC), summing to 14 min.", "r²SCAN DFPT permittivity and Born charges with their ground state (4 atoms, 128 k-points, further k-points of its own for the field's response): 8 s on 4 vCPUs (AMD EPYC).", "phono3py, harmonic phonons, after a fit of force constants to given forces (4 atoms, 3,375 q-points): 9 s on 16 vCPUs (AMD EPYC).", "phono3py, phonon Boltzmann transport by relaxation times with three-phonon scattering, after a fit of force constants to given forces (4 atoms, 3,375 q-points): 75 s on 16 vCPUs (AMD EPYC).", "Together these used 78 vCPU-minutes."]}}